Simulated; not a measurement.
{"formula": "Ti10Ga6C", "space_group": "P-31m", "property": "vacancy", "of": {"defect": "C vacancy", "charge": 0}, "method": {"name": "r²SCAN supercell, relaxed in a fixed cell", "program": "dft", "known_error": "In 25 pure metals the vacancy's energy was 0.3 eV from the measured one on average and up to 1.1 eV off; no alloy or metallic compound was checked, and of magnetic compounds only two oxides, whose O vacancies were 0.3 and 0.9 eV too high."}, "notes": ["It is in an antiferromagnetic supercell of 51 atoms that repeats every 9.3 Å.", "In the compound the chemical potential of C is at most its element's, and wherever it is lower, the vacancy costs less by as much.", "The remaining notes are on the crystal's structure and ground state.", "r²SCAN can give a metal moments that are too large, or that the real one lacks, and can choose the wrong order."], "values": {"formation_energy_with_its_atom_put_in_its_element_eV": 2.45, "the_same_with_no_atom_moved_eV": 2.61, "element_as": "graphite (space group P6_3/mmc)", "change_of_net_moment_muB": 0.0}, "structure": {"cell": {"a": 7.579, "c": 5.313}, "sites": [["Ti", "2c", "1/3", "2/3", 0], ["Ti", "2d", "1/3", "2/3", 0.5], ["Ti", "6k", 0.2311, 0, 0.2378], ["Ga", "6k", 0.399, 0, 0.7448], ["C", "1a", 0, 0, 0]], "relaxed_in": "r²SCAN", "starting_structure": "a guess, made by putting other elements into another crystal's structure, and relaxing or resizing it with learned potentials"}, "ground_state": {"method": "r²SCAN", "program": "dft", "energy_above_hull_meV_per_atom": 0, "magnetic_order": "antiferromagnetic"}, "notes_on_the_results": {"notes": ["Relaxing moves the nearest atoms: 6 Ti by 0.08 Å outwards.", "A learned potential (PET-OMat) gave DFT its first guess, and found no other low minimum by pushing the atoms around this vacancy."]}, "run_times": {"this_property": ["The learned potential PET-OMat, relaxations of a supercell with a vacancy (50 atoms, 1 defect position): 31 s on 16 vCPUs (AMD EPYC).", "r²SCAN relaxation in a fixed cell, 2 runs (3×3×3 k-mesh, spin-polarised): 53 s (50 atoms, 4 steps) and 76 s (51 atoms, 5 steps) on 16 vCPUs (AMD EPYC).", "r²SCAN single point, 3 runs (spin-polarised): from 38 s (50 atoms, 3×3×3 k-mesh) to 2.8 min (50 atoms, 196 k-points) on 16 vCPUs (AMD EPYC), summing to 4.2 min.", "r²SCAN single point (17 atoms, 81 k-points, spin-polarised): 49 s on 4 vCPUs (AMD EPYC).", "Together these used 1.9 vCPU-hours.", "Its runs, timed or not, include those on the perfect crystal, but not any shared ones behind its element's energy."]}}